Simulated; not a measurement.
{"subject": "Diffusion of one Mo adatom on Mo(110) with Ta in a quarter of its top layer", "series": ["Adatoms on Mo(110) with Ta in a quarter of its top layer, in which the adatom changes", "Mo adatoms on Mo(110), with a solute in a quarter of its top layer, in which the solute changes"], "substrate": "The cell has Mo₆₀Ta₄ and one adatom, in 10.89 × 10.89 Å at 109°, and is 22.2 Å high. It was cut from the bcc crystal (a = 3.143 Å in r²SCAN+rVV10), with close-packed rows along x, and its lowest 32 atoms are held. The added element's arrangement is a chosen model, p(2×2), and wasn't compared with others, such as mixed, clustered or misfitted ones. The clean slab was relaxed in each semilocal method, also from one random shake, which found nothing lower by over 0.02 eV. No other reconstruction was tried, whatever the real face does.", "method": {"r²SCAN+rVV10": "Plane-wave PAW in the DFT code, with a cutoff of 450 eV (the middle of a smooth one), 3 × 3 k-points centred on Γ, Gaussian smearing of 0.15 eV extrapolated to zero, and a dipole correction. Spin is collinear, with a free moment. Each site and saddle is converged to 0.03 eV/Å on DFT's own forces, and each saddle's DFT curvature along its path is negative or nearly zero, unless a doubt says otherwise. Forces had an SCF tolerance of 1e-6 eV an atom, which is looser than the default. Each energy had the default, and the program's search for lower electronic states.", "PBEsol": "Converged in the same way at its own lattice constant (-0.4%), with a cutoff of 420 eV. Its points began at r²SCAN+rVV10's, and it had no search of its own for other sites or paths.", "RPBE": "Converged in the same way at its own lattice constant (+1.0%), with a cutoff of 420 eV. Its points began at r²SCAN+rVV10's, and it had no search of its own for other sites or paths.", "search": "The learned potential PET-MAD-S v1.6.0 and then PET-OMAD-S v1.0.0, corrected to this case's 17 r²SCAN+rVV10 points, proposed the structures. From 14 unlike places it found 2 sites and traced 5 paths between sites, and 3 exchanges with one surface atom, of which DFT followed the lowest if it came within about 0.6 eV of the hops. Every energy here is DFT's, but which sites a saddle joins, and the stability of each point in other directions, rest on that corrected potential. An exchange that DFT didn't follow can still end far below the adatom's lowest site.", "left_out": "The energies have no zero-point or thermal part, and no spin–orbit coupling. The cell is neutral, and the surface has no defects but those named."}, "known_errors": ["No measurement on a strained, capped, alloyed or partly covered metal was compared. Against 87 measured barriers on flat faces, mostly of metals, r²SCAN+rVV10's median error is 26% (0.08 eV), more often too high than too low, which misses our mark of 20%. Between cases that share an adatom or a substrate and differ by over 0.1 eV, it has the right order in 169 of 186 pairs, with a mean error of 47% of the mean difference. The measurements have errors too, and those of different laboratories sometimes differ severalfold. On the 67 that all three have, the median errors are 25% in r²SCAN+rVV10, 26% in PBEsol and 19% in RPBE.", "Against 26 measured adsorption energies of metal atoms, nearly all on metals, r²SCAN+rVV10's median error is 26% (0.53 eV; always guessing the measured median gives 15%), and it binds too strongly in 21. That misses our mark of 10%.", "A harder search from other starts, begun on another potential, was made for 24 random cases of this sort. It changed none of 31 barriers by over 0.03 eV, and 2 more had a value in only one of the searches. Rearranged structures are only met by chance, and it met one over 0.1 eV below the usual search's lowest in 1 of those cases. In one its lowest site was 1.6 eV (20%) higher.", "In 15 random cases on flat metals, two more layers with a finer k-mesh and more vacuum changed barriers by a mean of 0.01 eV (2% of their mean size) and at most 0.03 eV, and adsorption energies by a mean of 0.04 eV (1% or less of their mean size) and at most 0.14 eV. In 1 case the larger cell gave no barrier. In one more the two cells' lowest sites were unlike structures, 2.8 eV apart.", "In 11 random cases on flat metals, a wider cell changed barriers by a mean of 0.01 eV (3% of their mean size) and at most 0.07 eV, and adsorption energies by a mean of 0.04 eV (1% of their mean size) and at most 0.11 eV. In one more the two cells' lowest sites were unlike structures, 1.1 eV apart."], "meanings": "An adsorption energy is from the clean slab and the free atom, and is negative where the atom binds. A barrier for hopping is the highest saddle on the lowest route that was found from the adatom's lowest site to a copy of it, less that site's energy. A structure counts as rearranged, and not as a site, if an atom of the slab has left its place, or if the adatom lies over 2 Å below where it would touch the slab from above (by covalent radii).", "energies_eV": {"barrier for hopping, in the easiest direction": {"r²SCAN+rVV10": 1.115, "PBEsol": 1.132, "RPBE": 1.065}, "adsorption energy": {"r²SCAN+rVV10": -4.869, "PBEsol": -5.908, "RPBE": -4.715}}, "agreement_between_methods": ["The barrier for hopping spans 0.067 eV among these 3 methods, or 6% of their mean size.", "The adsorption energy spans 1.193 eV among these 3 methods, or 23% of their mean size.", "They agree on the sign of each energy that more than one of them gives."], "rates_per_second": {"about": "At 25, 100, 250 and 400 °C, for crossing one copy of that saddle from the site that its barrier counts from, by transition-state theory with no tunnelling or recrossing. Every method takes r²SCAN+rVV10's prefactors, which treat the adatom alone, on a held slab, as a quantum harmonic oscillator. The prefactors haven't been checked against measurements, and an error of 0.1 eV in a barrier changes a rate 49-fold at 25 °C and 5.6-fold at 400 °C.", "hopping, in the easiest direction": {"prefactor": "2.3e12, 2.3e12, 2.3e12, 2.3e12 (from vibrations of 2.2, 3.9 and 7.1 THz at the site, and 3.8 and 7.0 THz across the saddle)", "r²SCAN+rVV10": "3.3e-7, 2.0e-3, 4.2e1, 1.0e4", "PBEsol": "1.7e-7, 1.2e-3, 2.9e1, 7.7e3", "RPBE": "2.3e-6, 9.5e-3, 1.3e2, 2.4e4", "fastest_over_slowest": "14, 8, 4.4, 3.2"}}, "routes_in_r²SCAN+rVV10": {"barrier for hopping, in the easiest direction": "Routes of this height span the whole plane. On the corrected potential one of them has 3 moves, of 2.8, 0.5 and 2.2 Å, and advances by (5.4, 0.0) Å."}, "sites_and_saddles_in_r²SCAN+rVV10": {"lowest site": {"place": "0.3 Å from a long bridge (the lattice's own site)", "nearest_neighbours_A": "2 Mo at 2.42, 1 Mo at 2.63, 1 Ta at 2.95", "height_over_the_clean_slab's_outermost_atom_A": 1.75, "most_displaced_atom_of_the_slab": "Ta, by 0.10 Å", "adatom's_Bader_charge_e": -0.16, "adatom's_Hirshfeld_moment_muB": 0.0, "change_in_the_work_function_eV": -0.41, "atoms_around_the_adatom_A": "Mo 0.00 0.00 0.00; Mo 1.12 1.14 -1.81; Mo -0.70 -1.44 -1.81; Mo -1.62 1.14 -1.73; Ta 2.00 -1.41 -1.65; Mo 0.22 -0.16 -3.99; Ta -3.43 -1.41 -1.72; Ta 0.18 3.71 -1.72"}, "saddle of the hop": {"energy_over_the_lowest_site_eV": 1.115, "place": "0.2 Å from a short bridge", "nearest_neighbours_A": "1 Mo at 2.29, 1 Ta at 2.48", "height_over_the_clean_slab's_outermost_atom_A": 1.83, "most_displaced_atom_of_the_slab": "Mo, by 0.11 Å", "adatom's_Bader_charge_e": -0.15, "adatom's_Hirshfeld_moment_muB": 0.0, "change_in_the_work_function_eV": -0.37, "adatom's_rough_share_of_the_motion_along_the_path": 0.94, "atoms_around_the_adatom_A": "Mo 0.00 0.00 0.00; Mo -0.43 1.13 -1.94; Ta 0.48 -1.58 -1.86; Mo 2.24 1.04 -1.82; Mo -2.19 -1.45 -1.82; Mo -3.15 1.11 -1.85; Mo 3.21 -1.51 -1.86"}, "other site 1": {"energy_over_the_lowest_site_eV": 0.389, "place": "0.3 Å from a long bridge (the lattice's own site)", "nearest_neighbours_A": "1 Mo at 2.36, 1 Ta at 2.55, 1 Mo at 2.61", "height_over_the_clean_slab's_outermost_atom_A": 1.78, "most_displaced_atom_of_the_slab": "Mo, by 0.12 Å", "adatom's_Bader_charge_e": -0.2, "adatom's_Hirshfeld_moment_muB": 0.0, "change_in_the_work_function_eV": -0.4, "atoms_around_the_adatom_A": "Mo 0.00 0.00 0.00; Mo -1.04 -1.02 -1.86; Ta 0.83 1.61 -1.79; Mo 1.70 -0.96 -1.74; Mo -1.87 1.55 -1.76; Mo -0.07 -3.57 -1.83; Mo -0.09 0.29 -4.04"}}, "clean_surface": {"work_function_eV": {"r²SCAN+rVV10": 4.79, "PBEsol": 4.74, "RPBE": 4.47}, "top_layer's_d_band_centre_from_the_Fermi_level_eV": {"r²SCAN+rVV10": {"Mo": -0.1, "Ta": 0.83}}}, "free_atom": {"moment_muB": {"r²SCAN+rVV10": 6.0, "PBEsol": 6.0, "RPBE": 6.0}}, "run_times": ["r²SCAN+rVV10 relaxation of a bulk metal in the DFT code (1 atoms): 9 s on 8 vCPUs (AMD EPYC).", "r²SCAN+rVV10 relaxation of a clean slab (64 atoms): 517 s on 16 vCPUs (AMD EPYC).", "search for sites and paths on the learned potential PET-MAD-S v1.6.0 (65 atoms): 326 s on 8 vCPUs (AMD EPYC).", "r²SCAN+rVV10 single points that steer the search in the DFT code, 5 runs (65 atoms): 169 to 403 s each on 16 vCPUs (AMD EPYC).", "search for sites and paths on the learned potential PET-OMAD-S v1.0.0, corrected to the DFT points so far, 3 runs (65 atoms): 144 to 252 s each on 8 vCPUs (AMD EPYC).", "r²SCAN+rVV10 points that settle a minimum, and its search for lower states, in the DFT code, 2 runs (65 atoms): 759 to 803 s each on 16 vCPUs (AMD EPYC).", "r²SCAN+rVV10 points that settle a saddle, and its search for lower states, in the DFT code (65 atoms): 877 s on 16 vCPUs (AMD EPYC).", "r²SCAN+rVV10 single point of a clean slab, with the search for lower states, in the DFT code (64 atoms): 786 s on 16 vCPUs (AMD EPYC).", "r²SCAN+rVV10 states of a free atom in the DFT code (1 atoms): 25 s on 8 vCPUs (AMD EPYC).", "r²SCAN+rVV10 single points for the adatom's vibrations in the DFT code, 2 runs (65 atoms): 237 to 260 s each on 16 vCPUs (AMD EPYC).", "PBEsol relaxation of a bulk metal in the DFT code (1 atoms): 7 s on 8 vCPUs (AMD EPYC).", "PBEsol relaxation of a clean slab, 2 runs (64 atoms): 25 to 309 s each on 16 vCPUs (AMD EPYC).", "PBEsol single point of a clean slab, with the search for lower states, in the DFT code (64 atoms): 247 s on 16 vCPUs (AMD EPYC).", "PBEsol states of a free atom in the DFT code (1 atoms): 10 s on 8 vCPUs (AMD EPYC).", "PBEsol points that settle a minimum, and its search for lower states, in the DFT code (65 atoms): 370 s on 16 vCPUs (AMD EPYC).", "PBEsol points that settle a saddle, and its search for lower states, in the DFT code (65 atoms): 610 s on 16 vCPUs (Intel Xeon).", "RPBE relaxation of a bulk metal in the DFT code (1 atoms): 7 s on 8 vCPUs (AMD EPYC).", "RPBE relaxation of a clean slab, 2 runs (64 atoms): 34 to 321 s each on 16 vCPUs (AMD EPYC).", "RPBE single point of a clean slab, with the search for lower states, in the DFT code (64 atoms): 302 s on 16 vCPUs (AMD EPYC).", "RPBE states of a free atom in the DFT code (1 atoms): 9 s on 8 vCPUs (AMD EPYC).", "RPBE points that settle a minimum, and its search for lower states, in the DFT code (65 atoms): 483 s on 16 vCPUs (AMD EPYC).", "RPBE points that settle a saddle, and its search for lower states, in the DFT code (65 atoms): 549 s on 16 vCPUs (AMD EPYC)."]}